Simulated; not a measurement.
{"formula": "LaCu2O4", "space_group": "I4_1/a", "property": "surface energy and band edges", "of": {"face": "(1 0 1)", "terminations": ["half a plane of O, with O at 0.53 Å and O at 0.74 Å beneath it as cut", "half a plane of O, with O at 0.83 Å and 3 Cu at 1.01 Å beneath it as cut"]}, "method": {"name": "r²SCAN on a slab", "program": "dft"}, "notes": ["The cut leaves half of one plane on each side, and a face that ends in a whole plane can have very different values.", "The cut breaks 8.9 Cu–O (1.85 to 1.94 Å) and 8.9 La–O (2.50 to 2.53 Å) bonds per nm², for the two new faces together.", "The slab's two sides differ, so its energy and stress are their means, and any pair of numbers is in the order of the terminations.", "The slab is bare and stoichiometric. A learned potential (PET-OMat) chose its cut and starting positions, from which r²SCAN relaxed it, with its middle held.", "The remaining notes are on the crystal's structure and ground state.", "r²SCAN can choose the wrong magnetic order, or give one to a crystal that really has none."], "caution": "Some of these results are doubtful; see the notes after them.", "structure": {"origin_choice": 2, "cell": {"a": 5.879, "c": 9.746}, "sites": [["La", "4a", 0, 0.25, 0.125], ["Cu", "8d", 0, 0, 0.5], ["O", "16f", 0.143, 0.0248, 0.3261]], "relaxed_in": "r²SCAN", "starting_structure": "a calculated one from the Alexandria database", "slab": {"atoms": 112, "thickness_A": 20.0, "surface_cell": {"a": 6.37, "b": 10.6, "gamma": 95.5}}}, "values": {"mean_surface_energy_J_per_m2": null, "ionisation_energy_eV": null, "electron_affinity_eV": null}, "ground_state": {"method": "r²SCAN", "program": "dft", "energy_above_hull_meV_per_atom": 0, "magnetic_order": "antiferromagnetic"}, "notes_on_the_results": {"notes": ["The slab, or the cell that it's set against, may not have kept the crystal's state of spins and orbitals. So its figures are unreliable, and none is given as a value.", "The remaining notes are on the crystal's structure and ground state.", "In its magnetic order, a distortion strains the crystal by up to 1.5% and shifts atoms by up to 0.05 Å, which is averaged out in the structure that is given.", "Without a U, the gap in r²SCAN of a compound with moments on an open d shell can be several times too narrow."], "on_the_method": {"known_error": "None applies, since it gives no value."}}, "run_times": {"this_property": ["The learned potential PET-OMat, first guess at the structure, which DFT may not use (14 atoms): 9 s on 4 vCPUs (AMD EPYC).", "The learned potential PET-OMat, screening and relaxations of candidate slabs, 3 runs (at most 96 atoms): from 1.9 min (1 face) to 7.5 min (12 faces) on 16 vCPUs (AMD EPYC), summing to 12 min.", "r²SCAN single point, 20 runs (spin-polarised): from 17 s (14 atoms, 175 k-points) to 15 min (98 atoms, 54 k-points, cell with vacuum) on 16 vCPUs (AMD EPYC), summing to 81 min.", "r²SCAN single point, 2 runs (54 k-points, spin-polarised, cell with vacuum): 12 min (98 atoms) and 15 min (112 atoms) on 32 vCPUs (AMD EPYC).", "r²SCAN relaxation in a fixed cell, 7 runs (spin-polarised, cell with vacuum): from 2.6 min (84 atoms, 8 k-points, 6 steps) to 9.9 min (98 atoms, 24 k-points, 6 steps) on 16 vCPUs (AMD EPYC), summing to 45 min.", "r²SCAN single point with band energies, 4 runs (spin-polarised): from 15 s (14 atoms, 5×5×5 k-mesh, bands at 1 k-point) to 18 min (98 atoms, 54 k-points, bands at 17 k-points, cell with vacuum) on 16 vCPUs (AMD EPYC), summing to 41 min.", "r²SCAN single point with band energies (14 atoms, 48 k-points, bands at 1 k-point, spin-polarised): 12 s on 4 vCPUs (AMD EPYC).", "HSE06 single point with band energies (14 atoms, 48 k-points, bands at 1 k-point, spin-polarised): 46 s on 16 vCPUs (AMD EPYC).", "HSE06 single point (70 atoms, 8 k-points, spin-polarised, cell with vacuum): 4.6 h on 32 vCPUs (AMD EPYC).", "HSE06 single point, unfinished, 2 runs (84 atoms, 6 k-points, spin-polarised, cell with vacuum): 5.0 h each on 32 vCPUs (AMD EPYC).", "Together these used 531 vCPU-hours.", "These runs were for 4 cuts of its faces together."]}}